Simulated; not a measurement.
{"material": "CoPt on β-Ga₂O₃(100)", "family": "contacts to zinc oxide and gallium oxide", "design": {"semiconductor": "beta-Ga2O3", "face": "(100)", "contact": "CoPt"}, "name": "CoPt on β-Ga₂O₃(100)", "semiconductor": "beta-Ga2O3", "semiconductor_face": "(100)", "contact": "CoPt", "contact_structure": "relaxed from COD 1525472", "contact_space_group": "P4/mmm", "spin": "collinear, started from parallel moments", "terminating_element": null, "segregated_element": null, "method": "Periodic cells of alternating semiconductor and contact, each with two interfaces and its own orientation of the contact, which takes the strain. The learned potential PET-MAD chose each cell's endings and arrangement. The DFT code then relaxed all but the semiconductor's middle in r²SCAN (PAW, 480 eV). A barrier joins r²SCAN's Fermi level to the bulk's HSE06 band edges through the electrostatic potential in that middle. It and the interface energy are means of the cell's two interfaces. The interface energy is against the bulk semiconductor and the strained contact, whose strain energy is r²SCAN's, at the chemical potentials given, which are in the middle of any range that is left free, and against the pure element for any added atoms. What any stress in that crystal adds to their difference is taken out. The comparison with measurements doesn't test that strain energy. The interface energy with no reservoir has each cell at the potentials that favour it least, of those that the two crystals allow. A relaxation has settled once its forces are under 0.12 eV/Å and the next step promises under 0.03 eV, or once they are under 0.35 eV/Å and two steps have gained under 0.03 eV.", "check_against_measurements": {"summary": "This method failed its comparison with measurements on such contacts. Against published electron barriers of 28 contacts on ZnO and β-Ga₂O₃, it was 0.57 eV off (root mean square), and 0.28 eV too low on average. The difference between two contacts was 0.75 eV off, which is worse than the 0.25 eV of predicting none, as it makes barriers vary with the metal far more than measured ones do. Compounds and interface energies are unchecked. That comparison came before the search was made to favour stoichiometric faces, and a rerun of most of its cases was still worse than predicting none. The calculated gaps of ZnO and β-Ga₂O₃ are only 2.50 and 4.19 eV, against a measured 3.35 (as quoted in Allen's thesis, University of Canterbury, 2008) and 4.88 (as quoted by Mock et al., Physical Review B 96, 245205, 2017), so hole barriers are probably too low. So these values are this method's, and aren't known to be a real contact's.", "properties": {}}, "notes": ["with one cell, the barrier is that of the arrangement found, and another search could give a different one", "every interface is clean and at 0 K; the search lets the outer 3 to 4 Å of each crystal mix, which for a reactive metal can take up most or all of the contact, as that may be only 11 Å thick", "the search is short and can miss the lowest arrangement, and the barriers have no image lowering or band bending", "the k-mesh is shifted to leave out the zone's centre, so states at a band's very edge aren't sampled; a negative barrier means that the Fermi level lies in the band, and its size is rough", "in choosing the cells, any more or less O than a stoichiometric face has was priced at whichever end of the semiconductor's range of chemical potentials favours it least"], "caution": "Some of these results are doubtful; see the notes after them.", "electron_barrier_eV": 1.14, "hole_barrier_eV": 3.04, "hse06_band_gap_eV": 4.19, "interface_energy_J_per_m2": 1.88, "interface_energy_with_no_reservoir_J_per_m2": 2.05, "values_are": "means over the cells", "cells_without_a_result": 0, "barrier_standard_error_eV": 0.27, "barrier_standard_error_is": "from the 0.27 eV by which such a contact's cells usually scatter", "chemical_potentials_against_the_elements_eV": {"Ga": -2.61, "O": -1.74, "Co": -0.15, "Pt": -0.15}, "cells": [{"contact_face": "(001)", "contact_strains_percent": [1.6, -2.9], "area_angstrom2": 35.3, "formula": "Co20Ga32O48Pt25", "electron_barrier_eV": 1.14, "hole_barrier_eV": 3.04, "interface_energy_J_per_m2": 1.88, "k_mesh": [6, 4, 1], "largest_force_eV_per_angstrom": 0.118, "relaxation_settled": true, "thickest_mixed_layer_angstrom": 0.0, "contact_atoms": 45, "contact_atoms_over_3.6_angstrom_from_the_semiconductors": 35, "structure_from_the_learned_potential": {"lattice_angstrom": [[0.0, 5.808, 0.0], [-6.077, 0.0, 0.0], [1.154, -1.356, 41.058]], "species": ["Co", "Co", "Co", "Co", "Co", "Pt", "Pt", "Pt", "Pt", "Pt", "O", "O", "O", "Ga", "O", "Ga", "Ga", "Ga", "O", "O", "O", "O", "Ga", "Ga", "Ga", "Ga", "O", "O", "O", "O", "O", "O", "O", "O", "Ga", "Ga", "Ga", "Ga", "O", "O", "O", "O", "Ga", "Ga", "Ga", "Ga", "O", "O", "O", "O", "O", "O", "O", "O", "Ga", "Ga", "Ga", "Ga", "O", "O", "O", "O", "Ga", "Ga", "Ga", "Ga", "O", "O", "O", "O", "O", "O", "O", "O", "Ga", "Ga", "Ga", "Ga", "O", "O", "O", "O", "Ga", "Ga", "Ga", "Ga", "O", "O", "O", "O", "Pt", "Pt", "Pt", "Pt", "Pt", "Co", "Co", "Co", "Co", "Co", "Pt", "Pt", "Pt", "Pt", "Pt", "Co", "Co", "Co", "Co", "Co", "Pt", "Pt", "Pt", "Pt", "Pt", "Co", "Co", "Co", "Co", "Co", "Pt", "Pt", "Pt", "Pt", "Pt"], "cartesian_positions_angstrom": [[-0.592, 1.573, -15.165], [-1.935, 3.968, -15.157], [-4.246, 2.753, -15.156], [-3.108, 0.435, -15.161], [-5.449, 5.228, -15.135], [-1.249, 5.683, -13.486], [-0.04, 3.365, -13.532], [-2.458, 2.206, -13.443], [-3.681, 4.529, -13.387], [-4.901, 1.042, -13.293], [-4.576, 1.601, -11.058], [-1.524, 1.646, -10.946], [-4.527, 4.209, -10.961], [-0.023, 2.951, -10.847], [-1.527, 4.233, -10.893], [-3.021, 2.937, -10.804], [-4.554, 0.021, -10.031], [-1.518, 0.044, -9.997], [-6.06, 0.062, -8.996], [-3.052, 0.072, -8.992], [-6.062, 2.899, -8.912], [-3.051, 2.886, -8.89], [-1.513, 2.925, -7.866], [-4.563, 2.927, -7.836], [-6.075, 5.748, -7.036], [-3.04, 5.747, -7.036], [-1.518, 4.541, -7.008], [-4.558, 4.54, -6.978], [-1.515, 1.341, -6.892], [-4.56, 1.339, -6.876], [-3.033, 0.153, -5.057], [-0.003, 0.153, -5.056], [-3.038, 2.77, -4.931], [0.0, 2.77, -4.931], [-1.519, 1.561, -4.864], [-4.557, 1.561, -4.864], [-3.038, 4.38, -4.054], [0.0, 4.38, -4.054], [-1.519, 4.423, -3.02], [-4.557, 4.423, -3.02], [-1.519, 1.426, -2.931], [-4.557, 1.426, -2.931], [0.0, 1.469, -1.897], [-3.038, 1.469, -1.897], [-1.519, 4.288, -1.087], [-4.557, 4.288, -1.087], [0.0, 3.079, -1.02], [-3.038, 3.079, -1.02], [0.0, 5.69, -0.913], [-3.038, 5.69, -0.913], [-1.519, 4.504, 0.913], [-4.557, 4.504, 0.913], [-1.519, 1.308, 1.02], [-4.557, 1.308, 1.02], [0.0, 0.099, 1.087], [-3.038, 0.099, 1.087], [-1.519, 2.918, 1.897], [-4.557, 2.918, 1.897], [0.0, 2.961, 2.931], [-3.038, 2.961, 2.931], [0.0, 5.772, 3.02], [-3.038, 5.772, 3.02], [-4.557, 0.006, 4.054], [-1.519, 0.006, 4.054], [0.0, 2.826, 4.864], [-3.038, 2.826, 4.864], [-4.557, 1.616, 4.931], [-1.519, 1.616, 4.931], [-4.563, 4.233, 5.058], [-1.514, 4.234, 5.058], [-3.037, 3.047, 6.874], [-0.002, 3.044, 6.896], [-3.041, 5.656, 6.969], [-0.0, 5.651, 7.015], [-1.525, 4.449, 7.036], [-4.556, 4.447, 7.037], [-3.038, 1.458, 7.831], [-0.0, 1.461, 7.872], [-1.538, 1.478, 8.903], [-4.539, 1.492, 8.9], [-1.545, 4.332, 8.994], [-4.535, 4.317, 8.994], [-0.002, 4.349, 9.984], [-3.04, 4.36, 10.045], [-1.492, 1.441, 10.828], [-4.585, 1.459, 10.823], [-6.072, 0.157, 10.886], [-0.006, 2.748, 10.925], [-3.07, 0.162, 11.001], [-3.008, 2.766, 11.05], [-2.515, 3.18, 13.298], [-3.728, 5.503, 13.353], [-1.288, 0.856, 13.515], [-4.954, 2.012, 13.506], [-0.081, 4.341, 13.476], [-1.957, 4.822, 15.141], [-4.297, 3.822, 15.151], [-0.775, 2.646, 15.158], [-3.13, 1.446, 15.162], [-5.49, 0.223, 15.16], [-4.96, 2.015, 16.916], [-3.723, 5.507, 16.976], [-2.536, 3.166, 16.988], [-1.3, 0.85, 16.91], [-0.092, 4.337, 16.947], [-5.567, 0.277, 18.737], [-4.356, 3.753, 18.738], [-3.132, 1.428, 18.743], [-1.899, 4.926, 18.737], [-0.69, 2.588, 18.737], [-4.952, 2.012, 20.528], [-3.735, 5.497, 20.531], [-2.522, 3.176, 20.526], [-1.306, 0.853, 20.53], [-0.09, 4.337, 20.528], [-5.564, 0.275, 22.319], [-4.359, 3.743, 22.321], [-3.13, 1.44, 22.314], [-1.905, 4.913, 22.318], [-0.688, 2.59, 22.319], [-4.953, 2.017, 24.164], [-3.725, 5.51, 24.069], [-2.536, 3.168, 24.09], [-1.294, 0.85, 24.115], [-0.091, 4.33, 24.113]]}, "structure_relaxed_in_r2scan": {"lattice_angstrom": [[0.0, 5.808, 0.0], [-6.077, 0.0, 0.0], [1.195, -1.102, 41.852]], "species": ["Co", "Co", "Co", "Co", "Co", "Pt", "Pt", "Pt", "Pt", "Pt", "O", "O", "O", "Ga", "O", "Ga", "Ga", "Ga", "O", "O", "O", "O", "Ga", "Ga", "Ga", "Ga", "O", "O", "O", "O", "O", "O", "O", "O", "Ga", "Ga", "Ga", "Ga", "O", "O", "O", "O", "Ga", "Ga", "Ga", "Ga", "O", "O", "O", "O", "O", "O", "O", "O", "Ga", "Ga", "Ga", "Ga", "O", "O", "O", "O", "Ga", "Ga", "Ga", "Ga", "O", "O", "O", "O", "O", "O", "O", "O", "Ga", "Ga", "Ga", "Ga", "O", "O", "O", "O", "Ga", "Ga", "Ga", "Ga", "O", "O", "O", "O", "Pt", "Pt", "Pt", "Pt", "Pt", "Co", "Co", "Co", "Co", "Co", "Pt", "Pt", "Pt", "Pt", "Pt", "Co", "Co", "Co", "Co", "Co", "Pt", "Pt", "Pt", "Pt", "Pt", "Co", "Co", "Co", "Co", "Co", "Pt", "Pt", "Pt", "Pt", "Pt"], "cartesian_positions_angstrom": [[-0.67, 1.316, -15.261], [-1.964, 3.718, -15.245], [-4.22, 2.555, -15.244], [-3.112, 0.207, -15.264], [-5.473, 4.976, -15.266], [-1.267, 5.445, -13.477], [-0.05, 3.136, -13.594], [-2.472, 1.97, -13.448], [-3.713, 4.308, -13.429], [-4.912, 0.83, -13.445], [-4.558, 1.642, -10.965], [-1.537, 1.67, -10.93], [-4.53, 4.224, -10.931], [-0.003, 2.945, -10.854], [-1.519, 4.24, -10.911], [-3.032, 2.944, -10.78], [-4.554, 0.042, -10.02], [-1.519, 0.052, -10.011], [-6.071, 0.06, -8.984], [-3.041, 0.068, -8.978], [-6.069, 2.922, -8.892], [-3.033, 2.915, -8.858], [-1.503, 2.943, -7.846], [-4.56, 2.941, -7.842], [-6.068, 5.754, -7.041], [-3.031, 5.753, -7.04], [-1.509, 4.547, -6.951], [-4.551, 4.546, -6.952], [-1.504, 1.35, -6.87], [-4.552, 1.35, -6.865], [-3.039, 0.159, -5.04], [-0.003, 0.16, -5.038], [-3.038, 2.77, -4.931], [0.0, 2.77, -4.931], [-1.519, 1.561, -4.864], [-4.557, 1.561, -4.864], [-3.038, 4.38, -4.054], [0.0, 4.38, -4.054], [-1.519, 4.423, -3.02], [-4.557, 4.423, -3.02], [-1.519, 1.426, -2.931], [-4.557, 1.426, -2.931], [0.0, 1.469, -1.897], [-3.038, 1.469, -1.897], [-1.519, 4.288, -1.087], [-4.557, 4.288, -1.087], [0.0, 3.079, -1.02], [-3.038, 3.079, -1.02], [0.0, 5.69, -0.913], [-3.038, 5.69, -0.913], [-1.519, 4.504, 0.913], [-4.557, 4.504, 0.913], [-1.519, 1.308, 1.02], [-4.557, 1.308, 1.02], [0.0, 0.099, 1.087], [-3.038, 0.099, 1.087], [-1.519, 2.918, 1.897], [-4.557, 2.918, 1.897], [0.0, 2.961, 2.931], [-3.038, 2.961, 2.931], [0.0, 5.772, 3.02], [-3.038, 5.772, 3.02], [-4.557, 0.006, 4.054], [-1.519, 0.006, 4.054], [0.0, 2.826, 4.864], [-3.038, 2.826, 4.864], [-4.557, 1.616, 4.931], [-1.519, 1.616, 4.931], [-4.559, 4.225, 5.031], [-1.516, 4.226, 5.031], [-3.045, 3.032, 6.862], [-0.01, 3.031, 6.874], [-3.046, 5.646, 6.942], [-0.006, 5.643, 6.963], [-1.527, 4.439, 7.032], [-4.562, 4.437, 7.033], [-3.043, 1.44, 7.831], [-0.007, 1.441, 7.854], [-1.535, 1.464, 8.874], [-4.554, 1.473, 8.87], [-1.531, 4.331, 8.973], [-4.55, 4.32, 8.973], [-0.002, 4.343, 9.997], [-3.041, 4.346, 10.02], [-1.508, 1.44, 10.814], [-4.574, 1.451, 10.806], [-6.079, 0.158, 10.885], [-0.002, 2.734, 10.918], [-3.064, 0.159, 10.942], [-3.021, 2.74, 10.972], [-2.506, 3.196, 13.414], [-3.702, 5.526, 13.42], [-1.278, 0.877, 13.532], [-4.931, 2.037, 13.517], [-0.066, 4.362, 13.478], [-1.941, 4.855, 15.263], [-4.27, 3.852, 15.262], [-0.738, 2.671, 15.245], [-3.114, 1.46, 15.241], [-5.469, 0.251, 15.241], [-4.933, 2.039, 17.144], [-3.712, 5.525, 17.203], [-2.501, 3.193, 17.203], [-1.281, 0.869, 17.134], [-0.067, 4.359, 17.179], [-5.553, 0.303, 19.032], [-4.338, 3.764, 19.04], [-3.105, 1.454, 19.03], [-1.874, 4.959, 19.041], [-0.666, 2.601, 19.03], [-4.929, 2.033, 20.918], [-3.717, 5.518, 20.919], [-2.5, 3.197, 20.914], [-1.285, 0.875, 20.924], [-0.069, 4.357, 20.922], [-5.534, 0.304, 22.812], [-4.33, 3.761, 22.805], [-3.121, 1.457, 22.806], [-1.889, 4.94, 22.797], [-0.663, 2.611, 22.809], [-4.931, 2.036, 24.725], [-3.713, 5.525, 24.648], [-2.504, 3.195, 24.648], [-1.281, 0.87, 24.657], [-0.072, 4.351, 24.657]]}}], "notes_on_the_results": {"notes": ["the search could add or remove atoms at the chemical potentials given, as if from a reservoir, and the interface energy includes what that gained; had the two crystals been their only source, with pure elements left over, the same cells would give 2.05 J/m², or less if those elements reacted in turn", "the learned potential has this contact's own cell up to 4% from r²SCAN's, so its choice of cells is less sure", "the valence edge is the highest level on the k-mesh, without spin–orbit coupling, so the gap and the hole barrier may be a little over this method's converged values", "the learned potential has no spin; in r²SCAN the moments were started parallel, and some may have turned over; no other start was tried, though another order may lie lower, and the real crystal may be antiferromagnetic or nonmagnetic"]}, "run_times": ["structure search with the learned potential PET-MAD, 2 runs (125 to 175 atoms): 610 to 672 s each on 16 vCPUs (AMD EPYC).", "r²SCAN relaxation (125 atoms): 830 s on 16 vCPUs (Intel Xeon).", "r²SCAN single point (125 atoms): 8,761 s on 16 vCPUs (Intel Xeon).", "r²SCAN relaxation of the bulk contact, strained and unstrained, in the DFT code (2 atoms): 81 s on 4 vCPUs (AMD EPYC)."]}